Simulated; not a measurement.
{"formula": "MnF3", "space_group": "P2_1/c", "property": "refractive index and optical absorption", "method": {"name": "r²SCAN+U by independent particles, moved to HSE06's gap, without excitons, local fields, phonons or spin–orbit coupling", "program": "dft", "known_error": "We have no test on magnets, and in our tests on 54 other crystals with direct gaps over 1.2 eV, it missed the refractive index measured below the gap by 3% on average."}, "notes": ["The onsets share the error of HSE06's gap. In our tests on 44 magnetic insulators of 3d metals, HSE06 missed the measured gap, mostly an edge of absorption, by 0.7 eV on average, and was usually too wide.", "The remaining notes are on the crystal's structure and ground state.", "In our tests on five chlorides and bromides, the gap in r²SCAN with a U was up to 1.5 eV too narrow. We have tested no fluoride, whose gap may be several eV too narrow.", "r²SCAN+U can choose the wrong magnetic order, or give one to a crystal that really has none."], "caution": "Some of these results are doubtful; see the notes after them.", "structure": {"cell": {"a": 4.702, "b": 4.771, "c": 9.853, "beta": 114.73}, "sites": [["Mn", "4e", 0.1751, 0.0031, 0.173], ["F", "4e", 0.0817, 0.1988, 0.3162], ["F", "4e", 0.215, 0.6697, 0.5153], ["F", "4e", 0.4378, 0.2127, 0.6735]], "relaxed_in": "r²SCAN+U (U = 1.7 eV on Mn)", "starting_structure": "a calculated one from the Materials Project"}, "values": {"refractive_index_at_long_wavelengths": 1.69, "electronic_permittivity": 2.84, "refractive_index_at_589_nm": 1.77, "refractive_index_at_589_nm_by_polarisation": {"perpendicular to the ab plane": 1.69, "along b": 1.8, "along a": 1.81}, "birefringence_at_long_wavelengths": 0.09, "birefringence_at_589_nm": 0.116, "abbe_number": 6.8, "onset_of_direct_absorption_at_1_per_μm_eV": 2.79, "onset_above_band_gap_eV": 0.14, "onset_of_direct_absorption_at_10_per_μm_eV": 2.93, "direct_absorption_at_589_nm_per_μm": 0, "efficiency_of_an_ideal_solar_cell_0.5_μm_thick_by_direct_absorption_percent": 6.8}, "ground_state": {"method": "r²SCAN+U", "program": "dft", "energy_above_hull_meV_per_atom": 52, "magnetic_order": "ferromagnetic"}, "notes_on_the_results": {"notes": ["Every transition is moved up by 1.74 eV, which makes the least direct gap 2.79 eV, as in HSE06. The band gap in HSE06 is 2.65 eV, and without phonons nothing is absorbed between the two.", "The transition across r²SCAN+U's least direct gap, at Γ, is weak: its Kane energy 2|p|²/m is 0.16 eV, as a mean over polarisations. No transition at that point up to 3.0 eV higher has a mean Kane energy of 1 eV.", "Some polarisation reaches 1 per μm at 2.79 eV, and at 2.92 eV all of them do, a spread of 0.13 eV. The first polarisation lies at 46° from a and the last at 11° from c, 80° apart.", "Up to 10 eV, the mean ε₂, smoothed by 0.1 eV, has 5 peaks, of which the lowest in energy and the most prominent are 1.3 at 3.0 eV, 2.3 at 3.9 eV, 0.78 at 6.1 eV and 2.4 at 8.5 eV.", "Sunlight (AM1.5G) offers 4.5 mA/cm² above the band gap of 2.65 eV, of which a film 500 nm thick on a mirror, with no reflection at its front, absorbs 3.2 by direct transitions. With only the radiative loss of a perfect absorber with that gap, a film's efficiency would be 6.8%. That is as uncertain as the absorption near the edge.", "The shift exceeds the gap that it corrects, so the strength of the absorption near the edge is uncertain. Where that absorption is strong, the index is uncertain too, even at long wavelengths. In a magnet one shift for all transitions is crude, and those within an ion's own shell, which colour many such crystals, are missing.", "The remaining notes are on the crystal's structure and ground state.", "The crystal lies 52 meV per atom above another structure of this formula, a measured one (COD 2310706) in space group C2/c.", "The gap depends on the magnetic order: on the k-points of the final runs in r²SCAN+U, an order with opposed spins at +3.4 meV per Mn has a gap about 0.3 eV wider than the given order's."]}, "run_times": {"this_property": ["HSE06 single point with band energies (16 atoms, 36 k-points, bands at 3 k-points, spin-polarised): 59 s on 16 vCPUs (Intel Xeon).", "r²SCAN+U single point with independent-particle optics (16 atoms, 256 k-points, 128-point k-mesh for the optics, 146 bands, k·p interpolation between the k-points, spin-polarised): 1.7 min on 16 vCPUs (Intel Xeon).", "r²SCAN+U single point with independent-particle optics (16 atoms, 256 k-points, 1 k-point for the optics, 41 empty bands, spin-polarised): 92 s on 16 vCPUs (Intel Xeon).", "Together these used 67 vCPU-minutes."]}}